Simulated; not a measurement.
{"formula": "Sc4Mo2Si3C3", "space_group": "C2/c", "property": "orbital make-up of the electronic states", "method": {"name": "r²SCAN, with Löwdin's projections of the states", "program": "our DFT code", "known_error": "In our tests on 61 crystals, our DFT code and VASP agreed within 0.05 eV on a centre and 1 point on a share nine times in ten, but another choice of orbitals often changes a share by 10 to 60% of itself, and typically moves a centre by 0.1 eV, or by 0.3 for an early metal's d and 0.7 for a metal's p."}, "notes": ["Our DFT code projects the states on free atoms' orbitals, made orthogonal by Löwdin's method, and our own script averages over energy, so counts and shares are approximate.", "A shell's centre is the mean energy of the middle 80% of its filled states, over all its element's atoms, and its marks are the means around their 10% and 90% points. Its count includes its share of the bonds, so a formally empty shell has one too.", "Energies are from the Fermi level, and states are counted down to −17 eV. A shell may have gaps between its marks, so its centre is a mean and needn't be a level. Weight in a distant band can pull a mark far out, and the centre too.", "Densities of states are of both spins, and are converged to about 5%, except beside narrow peaks and in dips. Those at the Fermi level are averaged over about 0.1 eV, so beside a steep edge they take in its tail.", "The rest of the states lies in shells that aren't named, such as most elements' outer s, or in no orbital, as between the atoms. Most metals' empty p shells aren't projected on, so their neighbours' counts and shares take in part of that weight.", "The d shell of Sc is wide enough to take in part of the neighbours' states, so its weight in the filled states and at the Fermi level can be too high."], "values": {"filled_shells": {"Sc 3d": {"electrons_per_atom": 1.9, "centre_eV": -2.64, "lower_mark_eV": null, "upper_mark_eV": -0.5}, "Mo 4d": {"electrons_per_atom": 5.1, "centre_eV": -3.34, "lower_mark_eV": null, "upper_mark_eV": -0.6}, "Si 3p": {"electrons_per_atom": 2.9, "centre_eV": -3.34, "lower_mark_eV": null, "upper_mark_eV": -1.2}, "C 2p": {"electrons_per_atom": 3.3, "centre_eV": -3.49, "lower_mark_eV": -5.0, "upper_mark_eV": -1.7}}, "states_at_the_fermi_level_per_eV_per_atom": 0.26, "mean_states_per_eV_per_atom_in_ranges_from_the_fermi_level": {"−1.5 to 0 eV": 0.34, "−0.3 to 0 eV": 0.25, "0 to 0.3 eV": 0.27, "0 to 1.5 eV": 0.42}, "shares_at_the_fermi_level_percent": {"Sc 3d": 38, "Mo 4d": 31, "Si 3p": 17, "C 2p": 7, "the rest": 8}, "states_at_the_fermi_level_per_eV_per_atom_of_its_element": {"Sc 3d": 0.29, "Mo 4d": 0.49, "Si 3p": 0.17, "C 2p": 0.068}}, "structure": {"cell": {"a": 9.613, "b": 5.595, "c": 13.434, "beta": 103.82}, "sites": [["Sc", "8f", 0.1157, 0.0764, 0.0996], ["Sc", "8f", 0.2134, 0.0889, 0.4], ["Mo", "8f", 0.0622, 0.412, 0.9198], ["Si", "4e", 0, 0.8399, 0.25], ["Si", "8f", 0.1304, 0.4568, 0.249], ["C", "4c", 0.25, 0.25, 0], ["C", "8f", 0.0797, 0.2603, 0.4997]], "relaxed_in": "r²SCAN", "starting_structure": "a calculated one from the Open Quantum Materials Database"}, "ground_state": {"method": "r²SCAN", "program": "our DFT code", "energy_above_hull_meV_per_atom": 11, "magnetic_order": "none"}, "notes_on_the_results": {"notes": ["Part of Sc 3d lies far down, among the s bands, which pull its lower mark down to −7.7 eV, so that isn't given as a value.", "Part of Mo 4d lies far down, among the s bands, which pull its lower mark down to −7.7 eV, so that isn't given as a value.", "Part of Si 3p lies far down, among the s bands, which pull its lower mark down to −7.5 eV, so that isn't given as a value.", "Within 1.5 eV of the Fermi level the density of states, per eV and atom and averaged over about 0.1 eV, is highest (0.56) at −0.60 eV. It stays above half of that from −1.13 to −0.28 eV. Within 1.5 eV of the Fermi level it is lowest (0.16) at −1.40 eV."]}, "run_times": {"this_property": ["Our DFT code, r²SCAN single point with density of states (24 atoms, 192 k-points, 980-point k-mesh for the density of states): 79 s on 16 vCPUs (AMD EPYC)."]}}